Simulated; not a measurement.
{"formula": "AlSb", "space_group": "F-43m", "property": "sound speeds, the Debye temperature, and rough estimates of the thermal conductivity", "method": {"name": "Christoffel's equation for sound, starting from the crystal as relaxed in r²SCAN", "program": "dft", "run_in": "r²SCAN", "by_quantity": ["Debye temperature, longitudinal speed of sound, transverse speed of sound: r²SCAN, from the elastic constants"], "in_general": "The elastic constants, from strained cells in the ground state's own method, give the speeds and the Debye temperature. Cahill's model gives the conductivity of a glass, and Slack's formula a rough one for the crystal, with no scattering calculated and the anharmonicity guessed from Poisson's ratio. In our test on 51 measured crystals, with r²SCAN's elastic constants, Slack's was typically off by a factor of 2.6, either way. The ground state's own program gives the stresses. Our own scripts fit the elastic constants to them, and apply the published formulas."}, "values": {"longitudinal_sound_speed_of_a_polycrystal_in_km/s": 4.86, "shear_sound_speed_of_a_polycrystal_in_km/s": 2.79, "Debye_mean_of_the_sound_speeds_in_km/s": 3.08, "highest_sound_speed_in_any_direction_in_km/s": 5.14, "lowest_sound_speed_in_any_direction_in_km/s": 2.33, "acoustic_impedance_of_a_polycrystal_in_MRayl": 20.4, "Debye_temperature_from_the_elastic_constants_in_K": 297, "least_lattice_thermal_conductivity_at_300_K_by_Cahill's_model_in_W/(m_K)": 0.57, "lattice_thermal_conductivity_at_300_K_by_Slack's_formula_in_W/(m_K)": 17.2}, "structure": {"cell": {"a": 6.178}, "sites": [["Al", "4a", 0, 0, 0], ["Sb", "4c", 0.25, 0.25, 0.25]], "relaxed_in": "r²SCAN", "starting_structure": "a measured one from the Crystallography Open Database"}, "notes_on_the_results": {"notes": ["Sound, from the elastic constants by the DFT code's r²SCAN: in a polycrystal 4.86 km/s lengthwise and 2.79 in shear, from a bulk modulus of 55.7 GPa, a shear modulus of 32.6 GPa and a density of 4.19 g/cm³. Its acoustic impedance is 20.4 MRayl.", "The three waves' speeds in km/s are 4.54, 3.14 and 3.14 along a. Over all directions they range from 2.33 to 5.14.", "Debye temperature: 297 K, from a mean speed of 3.08 km/s, which is over the single crystal's directions and weights the slowest waves most.", "Cahill's model gives 0.57 W/(m K) at 300 K for the conductivity that its lattice would have as a glass, which is roughly the least that it could have.", "Slack's formula gives 17 W/(m K) at 300 K, for 2 atoms in the primitive cell and a Grüneisen parameter of 1.53, which is only guessed from Poisson's ratio, 0.26. No scattering of phonons was calculated."]}, "run_times": {"this_calculation": ["r²SCAN relaxation in a fixed cell for the elastic constants, 2 runs (2 atoms, 7×7×7 k-mesh, 3 steps): 7 s each on 4 vCPUs (Intel Xeon)."]}}